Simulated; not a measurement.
{"series": "Permittivity and gap: a (111) superlattice of perovskite SrTiO₃ and CaHfO₃, stress-free", "what_changes": "the number of planes of each", "about": "These values are gathered from the members' own records, and the series may have further members that aren't given here. A pair of members is compared in the methods that have both. The methods disagree on it if two put it in opposite orders, each by more than any stated margin, and it's otherwise too close to tell if one is within that margin. Signs are counted likewise. A percentage is null where the mean size is within the margin. Agreement between methods doesn't show that they're right.", "quantities": [{"quantity": "1000 over the mean static permittivity", "methods_and_checks": [{"for": ["SrTiO₃ alone"], "about": "DFT in VASP at 0 K, in small ordered cells, from structures that the learned potential PET-MAD proposed. Each functional has its own relaxations. A ferroelectric cell's permittivity is that of one frozen domain. So a dopant or strain that makes it more polar can lower it here, and yet raise it at room temperature, by bringing the Curie point nearer. No such permittivity has a check against measurements. Of the checks against measurements that bear on such cells, r²SCAN+rVV10 passed 2 and missed 2, as the members' records say. Undoped SrTiO₃ is slightly ferroelectric here in r²SCAN+rVV10 and PBEsol, but not in the LDA, so a change that undoes this can raise its permittivity. The real crystal isn't polar even when cold, because of its ions' quantum motion, which is left out here."}, {"for": ["3 and 1", "1 and 1", "2 and 2"], "about": "DFT in VASP at 0 K, in small ordered cells, from structures that the learned potential PET-MAD proposed. Each functional has its own relaxations. A ferroelectric cell's permittivity is that of one frozen domain. So a dopant or strain that makes it more polar can lower it here, and yet raise it at room temperature, by bringing the Curie point nearer. No such permittivity has a check against measurements. Of the checks against measurements that bear on such cells, r²SCAN+rVV10 passed 2 and missed 2, as the members' records say. None was of a superlattice. Undoped SrTiO₃ is slightly ferroelectric here in r²SCAN+rVV10 and PBEsol, but not in the LDA, so a change that undoes this can raise its permittivity. The real crystal isn't polar even when cold, because of its ions' quantum motion, which is left out here."}], "members": [{"member": "SrTiO₃ alone", "note": "By formal charges, its ions' shifts give a polarisation in µC/cm² of 8.6 in r²SCAN+rVV10, 13.5 in PBEsol and 0 in the LDA. Its own record lists a doubt.", "r²SCAN+rVV10": 1.5, "PBEsol": 3.1, "LDA": 1.5}, {"member": "3 and 1", "note": "By formal charges, its ions' shifts give a polarisation in µC/cm² of 17.4 in r²SCAN+rVV10, 21.1 in PBEsol and 20 in the LDA. Its own record lists a doubt.", "r²SCAN+rVV10": 13.4, "PBEsol": 14.3, "LDA": 16.1}, {"member": "1 and 1", "note": "By formal charges, its ions' shifts give a polarisation in µC/cm² of 2.5 in r²SCAN+rVV10, 2.8 in PBEsol and 2.8 in the LDA. Its own record lists a doubt.", "r²SCAN+rVV10": 21.3, "PBEsol": 18.9, "LDA": 22.1}, {"member": "2 and 2", "note": "By formal charges, its ions' shifts give a polarisation in µC/cm² of 26.7 in r²SCAN+rVV10, 29.8 in PBEsol and 30.4 in the LDA. Its own record lists a doubt.", "r²SCAN+rVV10": 25.9, "PBEsol": 25.9, "LDA": 29.0}], "agreement": {"margin": 0.4, "all methods": {"on_each_member's_sign": {"agree": 4, "disagree": 0}, "on_each_pair's_order": {"agree": 6, "disagree": 0}}, "PBEsol against r²SCAN+rVV10": {"on_each_member's_sign": {"agree": 4, "disagree": 0}, "on_each_pair's_order": {"agree": 6, "disagree": 0}, "mean_difference": 0.025, "mean_absolute_difference_as_percent_of_the_mean_size": 7.9, "mean_absolute_difference_in_changes_between_members_as_percent_of_their_mean_size": 15.9}, "LDA against r²SCAN+rVV10": {"on_each_member's_sign": {"agree": 4, "disagree": 0}, "on_each_pair's_order": {"agree": 6, "disagree": 0}, "mean_difference": 1.65, "mean_absolute_difference_as_percent_of_the_mean_size": 10.6, "mean_absolute_difference_in_changes_between_members_as_percent_of_their_mean_size": 13.8}}}, {"quantity": "the gap, in eV", "methods_and_checks": [{"for": ["SrTiO₃ alone"], "about": "DFT in VASP at 0 K, in small ordered cells, from structures that the learned potential PET-MAD proposed. Each functional has its own relaxations, but for the hybrids and any G₀W₀, which are on the r²SCAN+rVV10 structures. Of the checks against measurements that bear on such cells, HSE06 passed 1 and missed none, as the members' records say."}, {"for": ["3 and 1", "1 and 1", "2 and 2"], "about": "DFT in VASP at 0 K, in small ordered cells, from structures that the learned potential PET-MAD proposed. Each functional has its own relaxations, but for the hybrids and any G₀W₀, which are on the r²SCAN+rVV10 structures. Of the checks against measurements that bear on such cells, HSE06 passed 1 and missed none, as the members' records say. None was of a superlattice."}], "members": [{"member": "SrTiO₃ alone", "note": "Its own record lists a doubt.", "r²SCAN+rVV10": 2.38, "PBEsol": 2.12, "LDA": 1.98, "HSE06": 3.49, "dielectric-dependent hybrid": 3.42}, {"member": "3 and 1", "note": "Its own record lists a doubt.", "r²SCAN+rVV10": 2.98, "PBEsol": 2.63, "LDA": 2.62, "HSE06": 4.14, "dielectric-dependent hybrid": 4.21}, {"member": "1 and 1", "note": "Its own record lists a doubt.", "r²SCAN+rVV10": 3.43, "PBEsol": 2.98, "LDA": 2.98, "HSE06": 4.61, "dielectric-dependent hybrid": 4.79}, {"member": "2 and 2", "note": "Its own record lists a doubt.", "r²SCAN+rVV10": 3.46, "PBEsol": 3.09, "LDA": 3.11, "HSE06": 4.65, "dielectric-dependent hybrid": 4.9}], "agreement": {"margin": 0.02, "all methods": {"on_each_member's_sign": {"agree": 4, "disagree": 0}, "on_each_pair's_order": {"agree": 6, "disagree": 0}}, "PBEsol against r²SCAN+rVV10": {"on_each_member's_sign": {"agree": 4, "disagree": 0}, "on_each_pair's_order": {"agree": 6, "disagree": 0}, "mean_difference": -0.358, "mean_absolute_difference_as_percent_of_the_mean_size": 11.7, "mean_absolute_difference_in_changes_between_members_as_percent_of_their_mean_size": 16.0}, "LDA against r²SCAN+rVV10": {"on_each_member's_sign": {"agree": 4, "disagree": 0}, "on_each_pair's_order": {"agree": 6, "disagree": 0}, "mean_difference": -0.39, "mean_absolute_difference_as_percent_of_the_mean_size": 12.7, "mean_absolute_difference_in_changes_between_members_as_percent_of_their_mean_size": 9.2}, "HSE06 against r²SCAN+rVV10": {"on_each_member's_sign": {"agree": 4, "disagree": 0}, "on_each_pair's_order": {"agree": 6, "disagree": 0}, "mean_difference": 1.16, "mean_absolute_difference_as_percent_of_the_mean_size": 37.9, "mean_absolute_difference_in_changes_between_members_as_percent_of_their_mean_size": 7.0}, "dielectric-dependent hybrid against r²SCAN+rVV10": {"on_each_member's_sign": {"agree": 4, "disagree": 0}, "on_each_pair's_order": {"agree": 6, "disagree": 0}, "mean_difference": 1.27, "mean_absolute_difference_as_percent_of_the_mean_size": 41.4, "mean_absolute_difference_in_changes_between_members_as_percent_of_their_mean_size": 36.0}}}, {"quantity": "1000 over the static permittivity normal to the layers", "methods_and_checks": ["DFT in VASP at 0 K, in small ordered cells, from structures that the learned potential PET-MAD proposed. Each functional has its own relaxations. A ferroelectric cell's permittivity is that of one frozen domain. So a dopant or strain that makes it more polar can lower it here, and yet raise it at room temperature, by bringing the Curie point nearer. No such permittivity has a check against measurements. Of the checks against measurements that bear on such cells, r²SCAN+rVV10 passed 2 and missed 2, as the members' records say. None was of a superlattice. Undoped SrTiO₃ is slightly ferroelectric here in r²SCAN+rVV10 and PBEsol, but not in the LDA, so a change that undoes this can raise its permittivity. The real crystal isn't polar even when cold, because of its ions' quantum motion, which is left out here."], "members": [{"member": "3 and 1", "note": "By formal charges, its ions' shifts give a polarisation in µC/cm² of 17.4 in r²SCAN+rVV10, 21.1 in PBEsol and 20 in the LDA. Its own record lists a doubt.", "r²SCAN+rVV10": 14.5, "PBEsol": 15.8, "LDA": 16.1}, {"member": "1 and 1", "note": "By formal charges, its ions' shifts give a polarisation in µC/cm² of 2.5 in r²SCAN+rVV10, 2.8 in PBEsol and 2.8 in the LDA. Its own record lists a doubt.", "r²SCAN+rVV10": 21.7, "PBEsol": 19.3, "LDA": 22.5}, {"member": "2 and 2", "note": "By formal charges, its ions' shifts give a polarisation in µC/cm² of 26.7 in r²SCAN+rVV10, 29.8 in PBEsol and 30.4 in the LDA. Its own record lists a doubt.", "r²SCAN+rVV10": 26.6, "PBEsol": 27.2, "LDA": 29.4}], "agreement": {"margin": 0.4, "all methods": {"on_each_member's_sign": {"agree": 3, "disagree": 0}, "on_each_pair's_order": {"agree": 3, "disagree": 0}}, "PBEsol against r²SCAN+rVV10": {"on_each_member's_sign": {"agree": 3, "disagree": 0}, "on_each_pair's_order": {"agree": 3, "disagree": 0}, "mean_difference": -0.167, "mean_absolute_difference_as_percent_of_the_mean_size": 6.8, "mean_absolute_difference_in_changes_between_members_as_percent_of_their_mean_size": 30.6}, "LDA against r²SCAN+rVV10": {"on_each_member's_sign": {"agree": 3, "disagree": 0}, "on_each_pair's_order": {"agree": 3, "disagree": 0}, "mean_difference": 1.73, "mean_absolute_difference_as_percent_of_the_mean_size": 8.3, "mean_absolute_difference_in_changes_between_members_as_percent_of_their_mean_size": 16.5}}}, {"quantity": "the permittivity between fields of ±1 MV/cm normal to the layers", "methods_and_checks": ["DFT in VASP at 0 K, in small ordered cells, from structures that the learned potential PET-MAD proposed. Each functional has its own relaxations. Of the checks against measurements that bear on such cells, r²SCAN+rVV10 passed none and missed 1, as the members' records say. None was of a superlattice."], "members": [{"member": "3 and 1", "note": "Its own record lists a doubt.", "r²SCAN+rVV10": 72.3, "PBEsol": 65.7, "LDA": 63.5}, {"member": "1 and 1", "note": "Its own record lists a doubt.", "r²SCAN+rVV10": 45.9, "PBEsol": 51.8, "LDA": 44.2}, {"member": "2 and 2", "note": "Its own record lists a doubt.", "r²SCAN+rVV10": 37.5, "PBEsol": 36.8, "LDA": 33.9}], "agreement": {"margin": 1.9, "all methods": {"on_each_member's_sign": {"agree": 3, "disagree": 0}, "on_each_pair's_order": {"agree": 3, "disagree": 0}}, "PBEsol against r²SCAN+rVV10": {"on_each_member's_sign": {"agree": 3, "disagree": 0}, "on_each_pair's_order": {"agree": 3, "disagree": 0}, "mean_difference": -0.467, "mean_absolute_difference_as_percent_of_the_mean_size": 8.5, "mean_absolute_difference_in_changes_between_members_as_percent_of_their_mean_size": 35.9}, "LDA against r²SCAN+rVV10": {"on_each_member's_sign": {"agree": 3, "disagree": 0}, "on_each_pair's_order": {"agree": 3, "disagree": 0}, "mean_difference": -4.7, "mean_absolute_difference_as_percent_of_the_mean_size": 9.1, "mean_absolute_difference_in_changes_between_members_as_percent_of_their_mean_size": 20.4}}}]}